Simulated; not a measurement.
{"material": "amorphous Lu₀.₇Mg₀.₃O₁.₃₅ on 4H-SiC", "family": "amorphous insulators on GaN and silicon carbide", "design": {"channel": "4H-SiC", "host": "Lu", "guest": "Mg", "share": 0.3, "nitrogen": 0}, "what": "one periodic stack of amorphous Lu₀.₇Mg₀.₃O₁.₃₅ and 4H-SiC(0001), with two interfaces", "formula": "Lu30Mg13C120H24O70Si120", "method": "Quenched from the melt with the learned potential PET-MAD, and partly relaxed in r²SCAN with the channel's inner planes held. The barriers use this stack's line-up, HSE06 edges for the channel, and dielectric-dependent PBE0 edges for the vibrating glass. The channel is two mirrored halves, whose backs are capped with hydrogen and face each other across a gap.", "check_against_measurements": {"summary": "Barriers for holes were compared with 18 photoemission values from three groups, mostly of simple oxides on GaN. A change of insulator within one group's values was 0.63 eV off, against 1.03 eV for predicting no change, but among the metal oxides alone it was hardly better than predicting no change. Barriers for electrons failed the same check (1.6 eV off, no better than no change), and oxynitrides, the interface's own dipole and the other properties are unchecked.", "properties": {"barrier for holes": {"bar": "missed, with an error in a change of 0.63 eV, where 0.5 was allowed and predicting no change gives 1.03", "least_change_taken_as_resolved": "0.65 eV"}}, "failed": {"barrier for electrons": "an error in a change of 1.63 eV, against a bar of 0.50 and 1.60 for predicting no change"}}, "known_limit": "Against 12 measured cases on GaN and SiC, ten of this method's conduction edges were within about 0.8 eV, as often high as low. MgO's was about 3 eV too low, and that of an oxide of Al and Ti 1.5 eV too high. So a change in the barrier for electrons between insulators was no better than predicting none.", "caveats": ["By our own rule, a cell is partly crystallised if its cations' strongest Bragg peak is over half a perfect crystal's. Glassy ones have 0.15 to 0.4 of it, and some lie between.", "The hybrid's gaps of these glasses can miss those of real films by about 2 eV either way. Silica's is 9.9 eV against a measured 8.9 (Afanas'ev and Stesmans, 2000), and MgO's barriers on GaN are 2.3 eV for holes and 0.1 for electrons, against a measured 1.2 and 2.8 (Supardan and colleagues, 2019)."], "quench_ps": 13.8, "partly_crystallised": false, "strongest_bragg_peak_of_the_cations": 0.348, "barriers_ev": {"electrons": 0.494, "holes": 2.028}, "r2scan_gap_at_one_k_point_ev": 1.534, "largest_force_left_ev_angstrom": 0.068, "structure_from_learned_potential": {"lattice_angstrom": [[9.228, 5.328, 0.0], [-9.228, 5.328, 0.0], [0.0, 0.0, 46.059]], "sites_fractional": [["Si", 0.9966, 0.5001, 0.596], ["Si", 0.1688, 0.8354, 0.594], ["Si", 0.9964, 0.9998, 0.5944], ["Si", 0.1675, 0.3365, 0.5959], ["Si", 0.3305, 0.6648, 0.5955], ["Si", 0.3354, 0.1731, 0.5953], ["Si", 0.5028, 0.504, 0.5964], ["Si", 0.6608, 0.8336, 0.5948], ["Si", 0.5022, 0.0057, 0.5954], ["Si", 0.6656, 0.3356, 0.5962], ["Si", 0.8344, 0.6671, 0.5951], ["Si", 0.8323, 0.1665, 0.5952], ["C", 0.1641, 0.6658, 0.5817], ["C", 0.3339, 0.0044, 0.5817], ["C", 0.1649, 0.1682, 0.5822], ["C", 0.3339, 0.5005, 0.5819], ["C", 0.4954, 0.8339, 0.5815], ["C", 0.5007, 0.3366, 0.5817], ["C", 0.668, 0.6688, 0.5818], ["C", 0.831, 0.0, 0.5813], ["C", 0.6683, 0.17, 0.5815], ["C", 0.8328, 0.5009, 0.5816], ["C", 0.0008, 0.8351, 0.5814], ["C", 0.0005, 0.3352, 0.5823], ["Si", 0.166, 0.6662, 0.5404], ["Si", 0.3336, 0.001, 0.5404], ["Si", 0.1664, 0.1671, 0.5406], ["Si", 0.3335, 0.5, 0.5407], ["Si", 0.4989, 0.8333, 0.5405], ["Si", 0.5003, 0.334, 0.5407], ["Si", 0.6667, 0.6666, 0.5406], ["Si", 0.8327, 0.9999, 0.5403], ["Si", 0.6669, 0.1673, 0.5406], ["Si", 0.8331, 0.4999, 0.5406], ["Si", 0.9999, 0.8335, 0.5402], ["Si", 0.0002, 0.3339, 0.5407], ["C", 0.1667, 0.5, 0.5268], ["C", 0.3333, 0.8333, 0.5268], ["C", 0.1667, 1.0, 0.5268], ["C", 0.3333, 0.3333, 0.5268], ["C", 0.5, 0.6667, 0.5268], ["C", 0.5, 0.1667, 0.5268], ["C", 0.6667, 0.5, 0.5268], ["C", 0.8333, 0.8333, 0.5268], ["C", 0.6667, 1.0, 0.5268], ["C", 0.8333, 0.3333, 0.5268], ["C", 0.0, 0.6667, 0.5268], ["C", 0.0, 0.1667, 0.5268], ["Si", 0.1667, 0.5, 0.4857], ["Si", 0.3333, 0.8333, 0.4857], ["Si", 0.1667, 1.0, 0.4857], ["Si", 0.3333, 0.3333, 0.4857], ["Si", 0.5, 0.6667, 0.4857], ["Si", 0.5, 0.1667, 0.4857], ["Si", 0.6667, 0.5, 0.4857], ["Si", 0.8333, 0.8333, 0.4857], ["Si", 0.6667, 1.0, 0.4857], ["Si", 0.8333, 0.3333, 0.4857], ["Si", 0.0, 0.6667, 0.4857], ["Si", 0.0, 0.1667, 0.4857], ["C", 0.1667, 0.6667, 0.472], ["C", 0.3333, 0.0, 0.472], ["C", 0.1667, 0.1667, 0.472], ["C", 0.3333, 0.5, 0.472], ["C", 0.5, 0.8333, 0.472], ["C", 0.5, 0.3333, 0.472], ["C", 0.6667, 0.6667, 0.472], ["C", 0.8333, 0.0, 0.472], ["C", 0.6667, 0.1667, 0.472], ["C", 0.8333, 0.5, 0.472], ["C", 0.0, 0.8333, 0.472], ["C", 0.0, 0.3333, 0.472], ["Si", 0.1667, 0.6667, 0.431], ["Si", 0.3333, 0.0, 0.431], ["Si", 0.1667, 0.1667, 0.431], ["Si", 0.3333, 0.5, 0.431], ["Si", 0.5, 0.8333, 0.431], ["Si", 0.5, 0.3333, 0.431], ["Si", 0.6667, 0.6667, 0.431], ["Si", 0.8333, 0.0, 0.431], ["Si", 0.6667, 0.1667, 0.431], ["Si", 0.8333, 0.5, 0.431], ["Si", 0.0, 0.8333, 0.431], ["Si", 0.0, 0.3333, 0.431], ["C", 1.0, 0.5, 0.4174], ["C", 0.1667, 0.8333, 0.4174], ["C", 0.0, 0.0, 0.4174], ["C", 0.1667, 0.3333, 0.4174], ["C", 0.3333, 0.6667, 0.4174], ["C", 0.3333, 0.1667, 0.4174], ["C", 0.5, 0.5, 0.4174], ["C", 0.6667, 0.8333, 0.4174], ["C", 0.5, 1.0, 0.4174], ["C", 0.6667, 0.3333, 0.4174], ["C", 0.8333, 0.6667, 0.4174], ["C", 0.8333, 0.1667, 0.4174], ["Si", 1.0, 0.5, 0.3763], ["Si", 0.1667, 0.8333, 0.3763], ["Si", 0.0, 0.0, 0.3763], ["Si", 0.1667, 0.3333, 0.3763], ["Si", 0.3333, 0.6667, 0.3763], ["Si", 0.3333, 0.1667, 0.3763], ["Si", 0.5, 0.5, 0.3763], ["Si", 0.6667, 0.8333, 0.3763], ["Si", 0.5, 1.0, 0.3763], ["Si", 0.6667, 0.3333, 0.3763], ["Si", 0.8333, 0.6667, 0.3763], ["Si", 0.8333, 0.1667, 0.3763], ["C", 0.1667, 0.6667, 0.3626], ["C", 0.3333, 0.0, 0.3626], ["C", 0.1667, 0.1667, 0.3626], ["C", 0.3333, 0.5, 0.3626], ["C", 0.5, 0.8333, 0.3626], ["C", 0.5, 0.3333, 0.3626], ["C", 0.6667, 0.6667, 0.3626], ["C", 0.8333, 0.0, 0.3626], ["C", 0.6667, 0.1667, 0.3626], ["C", 0.8333, 0.5, 0.3626], ["C", 0.0, 0.8333, 0.3626], ["C", 0.0, 0.3333, 0.3626], ["H", 0.1667, 0.6667, 0.3394], ["H", 0.3333, 0.0, 0.3394], ["H", 0.1667, 0.1667, 0.3394], ["H", 0.3333, 0.5, 0.3394], ["H", 0.5, 0.8333, 0.3394], ["H", 0.5, 0.3333, 0.3394], ["H", 0.6667, 0.6667, 0.3394], ["H", 0.8333, 0.0, 0.3394], ["H", 0.6667, 0.1667, 0.3394], ["H", 0.8333, 0.5, 0.3394], ["H", 0.0, 0.8333, 0.3394], ["H", 0.0, 0.3333, 0.3394], ["Si", 0.0044, 0.5017, 0.9981], ["Si", 0.1663, 0.833, 0.9996], ["Si", 0.9988, 1.0, 0.0014], ["Si", 0.1684, 0.334, 1.0], ["Si", 0.3338, 0.6675, 0.9989], ["Si", 0.3285, 0.165, 0.9989], ["Si", 0.5019, 0.5042, 0.0003], ["Si", 0.6667, 0.8366, 0.0], ["Si", 0.5007, 0.0009, 0.9986], ["Si", 0.6671, 0.3334, 0.0074], ["Si", 0.8321, 0.6693, 0.9999], ["Si", 0.8353, 0.169, 0.9995], ["C", 0.1673, 0.6672, 0.0131], ["C", 0.3337, 0.0013, 0.0127], ["C", 0.1669, 0.1681, 0.0141], ["C", 0.334, 0.501, 0.0135], ["C", 0.4989, 0.8346, 0.0131], ["C", 0.4986, 0.3332, 0.0128], ["C", 0.6671, 0.669, 0.0141], ["C", 0.8326, 0.0023, 0.014], ["C", 0.6673, 0.1666, 0.0138], ["C", 0.8355, 0.5017, 0.0126], ["C", 0.9998, 0.8325, 0.014], ["C", 0.0016, 0.3353, 0.0131], ["Si", 0.1671, 0.6667, 0.0543], ["Si", 0.3329, 0.9997, 0.0541], ["Si", 0.1666, 0.1668, 0.0548], ["Si", 0.3333, 0.5007, 0.0545], ["Si", 0.4992, 0.8332, 0.0543], ["Si", 0.499, 0.333, 0.0552], ["Si", 0.6668, 0.6678, 0.0548], ["Si", 0.8332, 0.0005, 0.0548], ["Si", 0.6667, 0.1658, 0.0554], ["Si", 0.8347, 0.501, 0.055], ["Si", 0.0, 0.8333, 0.0547], ["Si", 0.0008, 0.3338, 0.0543], ["C", 0.1667, 0.5, 0.0682], ["C", 0.3333, 0.8333, 0.0682], ["C", 0.1667, 1.0, 0.0682], ["C", 0.3333, 0.3333, 0.0682], ["C", 0.5, 0.6667, 0.0682], ["C", 0.5, 0.1667, 0.0682], ["C", 0.6667, 0.5, 0.0682], ["C", 0.8333, 0.8333, 0.0682], ["C", 0.6667, 1.0, 0.0682], ["C", 0.8333, 0.3333, 0.0682], ["C", 0.0, 0.6667, 0.0682], ["C", 0.0, 0.1667, 0.0682], ["Si", 0.1667, 0.5, 0.1093], ["Si", 0.3333, 0.8333, 0.1093], ["Si", 0.1667, 1.0, 0.1093], ["Si", 0.3333, 0.3333, 0.1093], ["Si", 0.5, 0.6667, 0.1093], ["Si", 0.5, 0.1667, 0.1093], ["Si", 0.6667, 0.5, 0.1093], ["Si", 0.8333, 0.8333, 0.1093], ["Si", 0.6667, 1.0, 0.1093], ["Si", 0.8333, 0.3333, 0.1093], ["Si", 0.0, 0.6667, 0.1093], ["Si", 0.0, 0.1667, 0.1093], ["C", 0.1667, 0.6667, 0.123], ["C", 0.3333, 0.0, 0.123], ["C", 0.1667, 0.1667, 0.123], ["C", 0.3333, 0.5, 0.123], ["C", 0.5, 0.8333, 0.123], ["C", 0.5, 0.3333, 0.123], ["C", 0.6667, 0.6667, 0.123], ["C", 0.8333, 0.0, 0.123], ["C", 0.6667, 0.1667, 0.123], ["C", 0.8333, 0.5, 0.123], ["C", 0.0, 0.8333, 0.123], ["C", 0.0, 0.3333, 0.123], ["Si", 0.1667, 0.6667, 0.164], ["Si", 0.3333, 0.0, 0.164], ["Si", 0.1667, 0.1667, 0.164], ["Si", 0.3333, 0.5, 0.164], ["Si", 0.5, 0.8333, 0.164], ["Si", 0.5, 0.3333, 0.164], ["Si", 0.6667, 0.6667, 0.164], ["Si", 0.8333, 0.0, 0.164], ["Si", 0.6667, 0.1667, 0.164], ["Si", 0.8333, 0.5, 0.164], ["Si", 0.0, 0.8333, 0.164], ["Si", 0.0, 0.3333, 0.164], ["C", 1.0, 0.5, 0.1775], ["C", 0.1667, 0.8333, 0.1775], ["C", 0.0, 0.0, 0.1775], ["C", 0.1667, 0.3333, 0.1775], ["C", 0.3333, 0.6667, 0.1775], ["C", 0.3333, 0.1667, 0.1775], ["C", 0.5, 0.5, 0.1775], ["C", 0.6667, 0.8333, 0.1775], ["C", 0.5, 1.0, 0.1775], ["C", 0.6667, 0.3333, 0.1775], ["C", 0.8333, 0.6667, 0.1775], ["C", 0.8333, 0.1667, 0.1775], ["Si", 1.0, 0.5, 0.2187], ["Si", 0.1667, 0.8333, 0.2187], ["Si", 0.0, 0.0, 0.2187], ["Si", 0.1667, 0.3333, 0.2187], ["Si", 0.3333, 0.6667, 0.2187], ["Si", 0.3333, 0.1667, 0.2187], ["Si", 0.5, 0.5, 0.2187], ["Si", 0.6667, 0.8333, 0.2187], ["Si", 0.5, 1.0, 0.2187], ["Si", 0.6667, 0.3333, 0.2187], ["Si", 0.8333, 0.6667, 0.2187], ["Si", 0.8333, 0.1667, 0.2187], ["C", 0.1667, 0.6667, 0.2324], ["C", 0.3333, 0.0, 0.2324], ["C", 0.1667, 0.1667, 0.2324], ["C", 0.3333, 0.5, 0.2324], ["C", 0.5, 0.8333, 0.2324], ["C", 0.5, 0.3333, 0.2324], ["C", 0.6667, 0.6667, 0.2324], ["C", 0.8333, 0.0, 0.2324], ["C", 0.6667, 0.1667, 0.2324], ["C", 0.8333, 0.5, 0.2324], ["C", 0.0, 0.8333, 0.2324], ["C", 0.0, 0.3333, 0.2324], ["H", 0.1667, 0.6667, 0.2556], ["H", 0.3333, 0.0, 0.2556], ["H", 0.1667, 0.1667, 0.2556], ["H", 0.3333, 0.5, 0.2556], ["H", 0.5, 0.8333, 0.2556], ["H", 0.5, 0.3333, 0.2556], ["H", 0.6667, 0.6667, 0.2556], ["H", 0.8333, 0.0, 0.2556], ["H", 0.6667, 0.1667, 0.2556], ["H", 0.8333, 0.5, 0.2556], ["H", 0.0, 0.8333, 0.2556], ["H", 0.0, 0.3333, 0.2556], ["O", 0.1491, 0.0283, 0.9098], ["O", 0.5723, 0.2435, 0.91], ["O", 0.1681, 0.6656, 0.6815], ["Mg", 0.0027, 0.3343, 0.9415], ["Mg", 0.5931, 0.5328, 0.8295], ["O", 0.1627, 0.4585, 0.8157], ["O", 0.7436, 0.0077, 0.8055], ["Lu", 0.8017, 0.8189, 0.6549], ["O", 0.9917, 0.6055, 0.7449], ["O", 0.4633, 0.3201, 0.8332], ["O", 0.1181, 0.2538, 0.8623], ["O", 0.6887, 0.2043, 0.7002], ["Lu", 0.7005, 0.0017, 0.714], ["O", 0.8153, 0.9433, 0.7442], ["O", 0.1624, 0.8287, 0.9641], ["O", 0.9909, 0.4988, 0.6326], ["O", 0.8497, 0.6748, 0.631], ["O", 0.514, 0.8577, 0.6924], ["O", 0.5024, 0.5056, 0.6317], ["Lu", 0.1287, 0.7752, 0.7169], ["O", 0.001, 0.9994, 0.9665], ["Lu", 0.9854, 0.0526, 0.8825], ["Lu", 0.1818, 0.6862, 0.93], ["O", 0.7287, 0.9649, 0.8793], ["O", 0.9937, 0.3297, 0.6811], ["Mg", 0.1984, 0.8892, 0.8826], ["Lu", 0.1133, 0.3523, 0.7197], ["O", 0.2059, 0.5319, 0.7517], ["O", 0.9328, 0.2809, 0.7543], ["Lu", 0.2485, 0.3039, 0.8249], ["Lu", 0.9315, 0.0989, 0.7772], ["O", 0.2171, 0.943, 0.841], ["Mg", 0.4008, 0.1074, 0.8295], ["O", 0.5066, 0.5095, 0.9652], ["Lu", 0.3761, 0.8419, 0.6571], ["O", 0.0108, 0.5022, 0.9629], ["Lu", 0.5444, 0.3463, 0.7784], ["O", 0.929, 0.849, 0.8591], ["Lu", 0.4124, 0.0784, 0.9326], ["O", 0.6112, 0.0724, 0.749], ["O", 0.8161, 0.8432, 0.9174], ["Mg", 0.0388, 0.9235, 0.8228], ["Lu", 0.3508, 0.586, 0.7865], ["O", 0.5833, 0.7132, 0.8335], ["Lu", 0.0098, 0.4753, 0.7789], ["O", 0.9689, 0.1588, 0.9198], ["Lu", 0.3461, 0.3644, 0.6602], ["Mg", 0.7556, 0.2764, 0.7426], ["O", 0.3311, 0.1853, 0.6312], ["Lu", 0.4646, 0.0829, 0.7162], ["O", 0.319, 0.1686, 0.9637], ["O", 0.1609, 0.4834, 0.9126], ["O", 0.5614, 0.1121, 0.8483], ["Lu", 0.3526, 0.5122, 0.9351], ["O", 0.1678, 0.3391, 0.6326], ["O", 0.5039, 0.0145, 0.6304], ["O", 0.534, 0.6266, 0.9098], ["Mg", 0.0136, 0.6766, 0.6528], ["Lu", 0.7932, 0.293, 0.659], ["Lu", 0.6954, 0.7398, 0.8771], ["O", 0.3064, 0.9698, 0.6849], ["O", 0.1176, 0.1157, 0.8029], ["Lu", 0.9409, 0.6358, 0.8605], ["O", 0.4413, 0.2428, 0.7376], ["O", 0.992, 0.8211, 0.6829], ["O", 0.7687, 0.404, 0.7749], ["O", 0.3328, 0.8592, 0.7382], ["Lu", 0.2421, 0.1189, 0.7637], ["O", 0.33, 0.6597, 0.9631], ["Mg", 0.2191, 0.767, 0.8253], ["O", 0.8319, 0.1749, 0.9644], ["Lu", 0.6797, 0.7974, 0.7874], ["O", 0.5098, 0.7237, 0.7554], ["O", 0.3604, 0.3894, 0.7843], ["O", 0.0116, 0.6583, 0.81], ["O", 0.172, 0.3321, 0.9638], ["Mg", 0.4501, 0.9471, 0.7742], ["Lu", 0.9914, 0.8346, 0.9366], ["Mg", 0.1533, 0.5019, 0.6575], ["O", 0.305, 0.4893, 0.6923], ["O", 0.9883, 0.9955, 0.6311], ["Lu", 0.6007, 0.9437, 0.8404], ["O", 0.6533, 0.8327, 0.6299], ["Lu", 0.7482, 0.0014, 0.9304], ["O", 0.4003, 0.8092, 0.8068], ["Mg", 0.1396, 0.1529, 0.9423], ["O", 0.5174, 0.0164, 0.9639], ["O", 0.102, 0.1755, 0.7419], ["Mg", 0.9931, 0.1674, 0.6564], ["Lu", 0.6507, 0.3137, 0.87], ["O", 0.315, 0.6535, 0.631], ["O", 0.8831, 0.411, 0.8668], ["O", 0.8474, 0.9974, 0.6832], ["Lu", 0.9971, 0.9912, 0.714], ["O", 0.0958, 0.9175, 0.7445], ["O", 0.4077, 0.1031, 0.7882], ["Lu", 0.3726, 0.685, 0.7198], ["O", 0.8261, 0.6694, 0.9648], ["O", 0.8407, 0.1681, 0.6308], ["Lu", 0.8826, 0.6656, 0.7758], ["O", 0.6601, 0.5798, 0.7893], ["Mg", 0.6674, 0.6759, 0.9435], ["Lu", 0.0939, 0.4467, 0.8664], ["O", 0.1542, 0.1639, 0.6822], ["O", 0.332, 0.8832, 0.9101], ["O", 0.1726, 0.8342, 0.6302], ["O", 0.7091, 0.5466, 0.8628], ["O", 0.8976, 0.8584, 0.7918], ["O", 0.1646, 0.6706, 0.8621], ["Lu", 0.1796, 0.0094, 0.6565], ["O", 0.023, 0.7122, 0.9045], ["O", 0.6704, 0.34, 0.6312], ["O", 0.6675, 0.8387, 0.9649]]}, "structure_after_r2scan": {"lattice_angstrom": [[9.228, 5.328, 0.0], [-9.228, 5.328, 0.0], [0.0, 0.0, 46.059]], "sites_fractional": [["Si", 0.9974, 0.4982, 0.5956], ["Si", 0.1704, 0.834, 0.5938], ["Si", 0.9985, 0.9985, 0.5942], ["Si", 0.1687, 0.3352, 0.5953], ["Si", 0.3315, 0.663, 0.595], ["Si", 0.3367, 0.1717, 0.5948], ["Si", 0.5042, 0.5028, 0.5959], ["Si", 0.6623, 0.8325, 0.5946], ["Si", 0.5027, 0.0035, 0.5954], ["Si", 0.667, 0.334, 0.5961], ["Si", 0.8357, 0.6658, 0.5948], ["Si", 0.8339, 0.1646, 0.5948], ["C", 0.1651, 0.6644, 0.5815], ["C", 0.3351, 0.0033, 0.5815], ["C", 0.1662, 0.1672, 0.5819], ["C", 0.3351, 0.4992, 0.5816], ["C", 0.4967, 0.8326, 0.5814], ["C", 0.5022, 0.3354, 0.5816], ["C", 0.6692, 0.668, 0.5817], ["C", 0.8325, 0.9986, 0.5812], ["C", 0.6691, 0.1681, 0.5816], ["C", 0.8335, 0.4995, 0.5815], ["C", 0.0022, 0.8339, 0.5813], ["C", 0.0013, 0.3338, 0.582], ["Si", 0.166, 0.6658, 0.5404], ["Si", 0.3339, 0.0008, 0.5405], ["Si", 0.1665, 0.1669, 0.5405], ["Si", 0.3337, 0.4997, 0.5406], ["Si", 0.4992, 0.833, 0.5405], ["Si", 0.5006, 0.3337, 0.5407], ["Si", 0.667, 0.6665, 0.5406], ["Si", 0.833, 0.9996, 0.5403], ["Si", 0.6671, 0.1669, 0.5407], ["Si", 0.8332, 0.4997, 0.5406], ["Si", 0.0002, 0.8334, 0.5402], ["Si", 0.0003, 0.3337, 0.5406], ["C", 0.1667, 0.5, 0.5268], ["C", 0.3333, 0.8333, 0.5268], ["C", 0.1667, 1.0, 0.5268], ["C", 0.3333, 0.3333, 0.5268], ["C", 0.5, 0.6667, 0.5268], ["C", 0.5, 0.1667, 0.5268], ["C", 0.6667, 0.5, 0.5268], ["C", 0.8333, 0.8333, 0.5268], ["C", 0.6667, 1.0, 0.5268], ["C", 0.8333, 0.3333, 0.5268], ["C", 0.0, 0.6667, 0.5268], ["C", 0.0, 0.1667, 0.5268], ["Si", 0.1667, 0.5, 0.4857], ["Si", 0.3333, 0.8333, 0.4857], ["Si", 0.1667, 1.0, 0.4857], ["Si", 0.3333, 0.3333, 0.4857], ["Si", 0.5, 0.6667, 0.4857], ["Si", 0.5, 0.1667, 0.4857], ["Si", 0.6667, 0.5, 0.4857], ["Si", 0.8333, 0.8333, 0.4857], ["Si", 0.6667, 1.0, 0.4857], ["Si", 0.8333, 0.3333, 0.4857], ["Si", 0.0, 0.6667, 0.4857], ["Si", 0.0, 0.1667, 0.4857], ["C", 0.1667, 0.6667, 0.472], ["C", 0.3333, 0.0, 0.472], ["C", 0.1667, 0.1667, 0.472], ["C", 0.3333, 0.5, 0.472], ["C", 0.5, 0.8333, 0.472], ["C", 0.5, 0.3333, 0.472], ["C", 0.6667, 0.6667, 0.472], ["C", 0.8333, 0.0, 0.472], ["C", 0.6667, 0.1667, 0.472], ["C", 0.8333, 0.5, 0.472], ["C", 0.0, 0.8333, 0.472], ["C", 0.0, 0.3333, 0.472], ["Si", 0.1667, 0.6667, 0.431], ["Si", 0.3333, 0.0, 0.431], ["Si", 0.1667, 0.1667, 0.431], ["Si", 0.3333, 0.5, 0.431], ["Si", 0.5, 0.8333, 0.431], ["Si", 0.5, 0.3333, 0.431], ["Si", 0.6667, 0.6667, 0.431], ["Si", 0.8333, 0.0, 0.431], ["Si", 0.6667, 0.1667, 0.431], ["Si", 0.8333, 0.5, 0.431], ["Si", 0.0, 0.8333, 0.431], ["Si", 0.0, 0.3333, 0.431], ["C", 1.0, 0.5, 0.4174], ["C", 0.1667, 0.8333, 0.4174], ["C", 0.0, 0.0, 0.4174], ["C", 0.1667, 0.3333, 0.4174], ["C", 0.3333, 0.6667, 0.4174], ["C", 0.3333, 0.1667, 0.4174], ["C", 0.5, 0.5, 0.4174], ["C", 0.6667, 0.8333, 0.4174], ["C", 0.5, 1.0, 0.4174], ["C", 0.6667, 0.3333, 0.4174], ["C", 0.8333, 0.6667, 0.4174], ["C", 0.8333, 0.1667, 0.4174], ["Si", 1.0, 0.5, 0.3763], ["Si", 0.1667, 0.8333, 0.3763], ["Si", 0.0, 0.0, 0.3763], ["Si", 0.1667, 0.3333, 0.3763], ["Si", 0.3333, 0.6667, 0.3763], ["Si", 0.3333, 0.1667, 0.3763], ["Si", 0.5, 0.5, 0.3763], ["Si", 0.6667, 0.8333, 0.3763], ["Si", 0.5, 1.0, 0.3763], ["Si", 0.6667, 0.3333, 0.3763], ["Si", 0.8333, 0.6667, 0.3763], ["Si", 0.8333, 0.1667, 0.3763], ["C", 0.1667, 0.6667, 0.3626], ["C", 0.3333, 0.0, 0.3626], ["C", 0.1667, 0.1667, 0.3626], ["C", 0.3333, 0.5, 0.3626], ["C", 0.5, 0.8333, 0.3626], ["C", 0.5, 0.3333, 0.3626], ["C", 0.6667, 0.6667, 0.3626], ["C", 0.8333, 0.0, 0.3626], ["C", 0.6667, 0.1667, 0.3626], ["C", 0.8333, 0.5, 0.3626], ["C", 0.0, 0.8333, 0.3626], ["C", 0.0, 0.3333, 0.3626], ["H", 0.1667, 0.6667, 0.3394], ["H", 0.3333, 0.0, 0.3394], ["H", 0.1667, 0.1667, 0.3394], ["H", 0.3333, 0.5, 0.3394], ["H", 0.5, 0.8333, 0.3394], ["H", 0.5, 0.3333, 0.3394], ["H", 0.6667, 0.6667, 0.3394], ["H", 0.8333, 0.0, 0.3394], ["H", 0.6667, 0.1667, 0.3394], ["H", 0.8333, 0.5, 0.3394], ["H", 0.0, 0.8333, 0.3394], ["H", 0.0, 0.3333, 0.3394], ["Si", 0.0025, 0.4996, 0.998], ["Si", 0.1652, 0.8312, 0.9991], ["Si", 0.9967, 0.9979, 0.0012], ["Si", 0.1668, 0.3316, 0.9999], ["Si", 0.3324, 0.6662, 0.9986], ["Si", 0.3274, 0.1633, 0.9989], ["Si", 0.5004, 0.5018, 0.0002], ["Si", 0.6649, 0.8339, 0.0001], ["Si", 0.4998, 0.9991, 0.9985], ["Si", 0.6659, 0.3321, 0.0071], ["Si", 0.83, 0.6666, 0.9999], ["Si", 0.8333, 0.1669, 0.9997], ["C", 0.1662, 0.6658, 0.0129], ["C", 0.3327, 0.9994, 0.0125], ["C", 0.1652, 0.1658, 0.014], ["C", 0.3325, 0.4995, 0.0132], ["C", 0.4978, 0.8328, 0.013], ["C", 0.4974, 0.3315, 0.0129], ["C", 0.6656, 0.6669, 0.0141], ["C", 0.831, 0.0001, 0.014], ["C", 0.6658, 0.1653, 0.0138], ["C", 0.8343, 0.5, 0.0127], ["C", 0.9987, 0.8309, 0.0137], ["C", 0.0004, 0.3335, 0.013], ["Si", 0.167, 0.6664, 0.054], ["Si", 0.3326, 0.9992, 0.0539], ["Si", 0.1662, 0.1663, 0.0546], ["Si", 0.333, 0.5005, 0.0543], ["Si", 0.4988, 0.8328, 0.0541], ["Si", 0.4988, 0.3327, 0.0551], ["Si", 0.6665, 0.6674, 0.0547], ["Si", 0.833, 0.0001, 0.0546], ["Si", 0.6664, 0.1657, 0.0553], ["Si", 0.8344, 0.5005, 0.055], ["Si", 0.9998, 0.8329, 0.0545], ["Si", 0.0007, 0.3334, 0.0542], ["C", 0.1667, 0.5, 0.0682], ["C", 0.3333, 0.8333, 0.0682], ["C", 0.1667, 1.0, 0.0682], ["C", 0.3333, 0.3333, 0.0682], ["C", 0.5, 0.6667, 0.0682], ["C", 0.5, 0.1667, 0.0682], ["C", 0.6667, 0.5, 0.0682], ["C", 0.8333, 0.8333, 0.0682], ["C", 0.6667, 1.0, 0.0682], ["C", 0.8333, 0.3333, 0.0682], ["C", 0.0, 0.6667, 0.0682], ["C", 0.0, 0.1667, 0.0682], ["Si", 0.1667, 0.5, 0.1093], ["Si", 0.3333, 0.8333, 0.1093], ["Si", 0.1667, 1.0, 0.1093], ["Si", 0.3333, 0.3333, 0.1093], ["Si", 0.5, 0.6667, 0.1093], ["Si", 0.5, 0.1667, 0.1093], ["Si", 0.6667, 0.5, 0.1093], ["Si", 0.8333, 0.8333, 0.1093], ["Si", 0.6667, 1.0, 0.1093], ["Si", 0.8333, 0.3333, 0.1093], ["Si", 0.0, 0.6667, 0.1093], ["Si", 0.0, 0.1667, 0.1093], ["C", 0.1667, 0.6667, 0.123], ["C", 0.3333, 0.0, 0.123], ["C", 0.1667, 0.1667, 0.123], ["C", 0.3333, 0.5, 0.123], ["C", 0.5, 0.8333, 0.123], ["C", 0.5, 0.3333, 0.123], ["C", 0.6667, 0.6667, 0.123], ["C", 0.8333, 0.0, 0.123], ["C", 0.6667, 0.1667, 0.123], ["C", 0.8333, 0.5, 0.123], ["C", 0.0, 0.8333, 0.123], ["C", 0.0, 0.3333, 0.123], ["Si", 0.1667, 0.6667, 0.164], ["Si", 0.3333, 0.0, 0.164], ["Si", 0.1667, 0.1667, 0.164], ["Si", 0.3333, 0.5, 0.164], ["Si", 0.5, 0.8333, 0.164], ["Si", 0.5, 0.3333, 0.164], ["Si", 0.6667, 0.6667, 0.164], ["Si", 0.8333, 0.0, 0.164], ["Si", 0.6667, 0.1667, 0.164], ["Si", 0.8333, 0.5, 0.164], ["Si", 0.0, 0.8333, 0.164], ["Si", 0.0, 0.3333, 0.164], ["C", 1.0, 0.5, 0.1775], ["C", 0.1667, 0.8333, 0.1775], ["C", 0.0, 0.0, 0.1775], ["C", 0.1667, 0.3333, 0.1775], ["C", 0.3333, 0.6667, 0.1775], ["C", 0.3333, 0.1667, 0.1775], ["C", 0.5, 0.5, 0.1775], ["C", 0.6667, 0.8333, 0.1775], ["C", 0.5, 1.0, 0.1775], ["C", 0.6667, 0.3333, 0.1775], ["C", 0.8333, 0.6667, 0.1775], ["C", 0.8333, 0.1667, 0.1775], ["Si", 1.0, 0.5, 0.2187], ["Si", 0.1667, 0.8333, 0.2187], ["Si", 0.0, 0.0, 0.2187], ["Si", 0.1667, 0.3333, 0.2187], ["Si", 0.3333, 0.6667, 0.2187], ["Si", 0.3333, 0.1667, 0.2187], ["Si", 0.5, 0.5, 0.2187], ["Si", 0.6667, 0.8333, 0.2187], ["Si", 0.5, 1.0, 0.2187], ["Si", 0.6667, 0.3333, 0.2187], ["Si", 0.8333, 0.6667, 0.2187], ["Si", 0.8333, 0.1667, 0.2187], ["C", 0.1667, 0.6667, 0.2324], ["C", 0.3333, 0.0, 0.2324], ["C", 0.1667, 0.1667, 0.2324], ["C", 0.3333, 0.5, 0.2324], ["C", 0.5, 0.8333, 0.2324], ["C", 0.5, 0.3333, 0.2324], ["C", 0.6667, 0.6667, 0.2324], ["C", 0.8333, 0.0, 0.2324], ["C", 0.6667, 0.1667, 0.2324], ["C", 0.8333, 0.5, 0.2324], ["C", 0.0, 0.8333, 0.2324], ["C", 0.0, 0.3333, 0.2324], ["H", 0.1667, 0.6667, 0.2556], ["H", 0.3333, 0.0, 0.2556], ["H", 0.1667, 0.1667, 0.2556], ["H", 0.3333, 0.5, 0.2556], ["H", 0.5, 0.8333, 0.2556], ["H", 0.5, 0.3333, 0.2556], ["H", 0.6667, 0.6667, 0.2556], ["H", 0.8333, 0.0, 0.2556], ["H", 0.6667, 0.1667, 0.2556], ["H", 0.8333, 0.5, 0.2556], ["H", 0.0, 0.8333, 0.2556], ["H", 0.0, 0.3333, 0.2556], ["O", 0.1468, 0.0235, 0.9101], ["O", 0.5638, 0.2274, 0.9105], ["O", 0.1738, 0.663, 0.68], ["Mg", 0.9984, 0.3288, 0.942], ["Mg", 0.5834, 0.5174, 0.8269], ["O", 0.1634, 0.4473, 0.8163], ["O", 0.7542, 0.0029, 0.8044], ["Lu", 0.8062, 0.8181, 0.6544], ["O", 0.0103, 0.5943, 0.7435], ["O", 0.4576, 0.3009, 0.8404], ["O", 0.1065, 0.2383, 0.8618], ["O", 0.6947, 0.198, 0.6991], ["Lu", 0.7068, 0.9931, 0.7142], ["O", 0.8244, 0.9354, 0.7438], ["O", 0.1611, 0.8261, 0.9635], ["O", 0.9916, 0.4943, 0.6323], ["O", 0.8524, 0.674, 0.6306], ["O", 0.5225, 0.8419, 0.693], ["O", 0.5055, 0.5048, 0.6312], ["Lu", 0.1373, 0.7675, 0.7156], ["O", 0.9959, 0.9957, 0.9662], ["Lu", 0.9756, 0.042, 0.8832], ["Lu", 0.1734, 0.6765, 0.9295], ["O", 0.729, 0.9571, 0.8784], ["O", 0.0021, 0.327, 0.6813], ["Mg", 0.1902, 0.8866, 0.8834], ["Lu", 0.1276, 0.3401, 0.7191], ["O", 0.2215, 0.5175, 0.7536], ["O", 0.946, 0.2697, 0.7527], ["Lu", 0.2571, 0.2981, 0.8279], ["Lu", 0.9455, 0.0924, 0.7774], ["O", 0.2195, 0.9367, 0.8415], ["Mg", 0.4058, 0.0988, 0.8304], ["O", 0.5038, 0.5055, 0.9651], ["Lu", 0.3873, 0.8347, 0.6576], ["O", 0.0078, 0.4986, 0.9627], ["Lu", 0.5607, 0.3428, 0.7767], ["O", 0.929, 0.8426, 0.8592], ["Lu", 0.4011, 0.0657, 0.9332], ["O", 0.6211, 0.0701, 0.7482], ["O", 0.8104, 0.8354, 0.917], ["Mg", 0.0462, 0.9269, 0.8245], ["Lu", 0.3613, 0.5943, 0.7918], ["O", 0.5824, 0.7063, 0.8312], ["Lu", 0.0195, 0.4643, 0.7785], ["O", 0.9632, 0.1533, 0.9199], ["Lu", 0.3493, 0.3633, 0.6591], ["Mg", 0.7725, 0.2709, 0.7408], ["O", 0.3326, 0.1832, 0.6308], ["Lu", 0.474, 0.0817, 0.7164], ["O", 0.3164, 0.1654, 0.9636], ["O", 0.1551, 0.4742, 0.9125], ["O", 0.5733, 0.111, 0.8474], ["Lu", 0.3483, 0.5074, 0.9355], ["O", 0.1707, 0.3373, 0.6321], ["O", 0.5028, 0.0082, 0.6304], ["O", 0.5286, 0.6166, 0.9091], ["Mg", 0.0181, 0.6746, 0.6521], ["Lu", 0.8007, 0.2914, 0.6582], ["Lu", 0.6896, 0.7285, 0.8765], ["O", 0.3165, 0.9668, 0.6849], ["O", 0.1408, 0.1178, 0.8024], ["Lu", 0.9372, 0.6272, 0.8599], ["O", 0.4398, 0.2355, 0.7382], ["O", 0.9988, 0.8168, 0.6828], ["O", 0.779, 0.3939, 0.7723], ["O", 0.3405, 0.86, 0.7388], ["Lu", 0.2436, 0.0854, 0.7644], ["O", 0.3273, 0.6578, 0.9627], ["Mg", 0.2217, 0.7617, 0.8271], ["O", 0.8287, 0.171, 0.9646], ["Lu", 0.6962, 0.7887, 0.7875], ["O", 0.518, 0.7283, 0.7582], ["O", 0.4154, 0.4285, 0.7951], ["O", 0.0244, 0.6504, 0.8086], ["O", 0.1687, 0.3281, 0.9637], ["Mg", 0.4684, 0.9449, 0.7747], ["Lu", 0.9864, 0.8288, 0.9369], ["Mg", 0.1559, 0.498, 0.657], ["O", 0.3156, 0.489, 0.6928], ["O", 0.9935, 0.9934, 0.6309], ["Lu", 0.61, 0.9429, 0.8393], ["O", 0.657, 0.8322, 0.6298], ["Lu", 0.7425, 0.9965, 0.9313], ["O", 0.4047, 0.8135, 0.8087], ["Mg", 0.1367, 0.149, 0.9424], ["O", 0.5158, 0.0118, 0.9636], ["O", 0.1213, 0.1643, 0.7426], ["Mg", 0.9992, 0.1647, 0.6563], ["Lu", 0.6406, 0.3067, 0.8705], ["O", 0.3172, 0.65, 0.6305], ["O", 0.8752, 0.4024, 0.8666], ["O", 0.8567, 0.9963, 0.6833], ["Lu", 0.0033, 0.983, 0.7139], ["O", 0.0842, 0.8893, 0.7451], ["O", 0.4254, 0.1055, 0.7888], ["Lu", 0.3803, 0.6781, 0.7226], ["O", 0.8224, 0.6637, 0.9647], ["O", 0.845, 0.1648, 0.6305], ["Lu", 0.9133, 0.6767, 0.7738], ["O", 0.6939, 0.5814, 0.7887], ["Mg", 0.6635, 0.6698, 0.9434], ["Lu", 0.0835, 0.4324, 0.8666], ["O", 0.1602, 0.1629, 0.6824], ["O", 0.3249, 0.8735, 0.9095], ["O", 0.1761, 0.8329, 0.6299], ["O", 0.7059, 0.5419, 0.8612], ["O", 0.9197, 0.866, 0.7917], ["O", 0.1576, 0.6552, 0.8624], ["Lu", 0.188, 0.0068, 0.6564], ["O", 0.0156, 0.706, 0.9043], ["O", 0.6736, 0.3369, 0.6312], ["O", 0.6647, 0.833, 0.9648]]}, "definitions": "The barrier for holes is the channel's valence edge less the insulator's, and that for electrons is the insulator's conduction edge less the channel's. By our own rule, the glass's valence edge passes over one filled level for every 20 anions, which in oxides usually puts it 0.2 to 0.7 eV under the highest, and with nitrogen can put it further. Its conduction edge passes over up to as many empty levels that are spread over fewer than ten atoms.", "run_times": ["r²SCAN and HSE06 on the channel's crystal (8 atoms): 8 s on 16 vCPUs (Intel Xeon).", "melt, quench and vibrations of the glass with PET-MAD, 6 runs (108 atoms): 1,909 to 2,036 s each on 4 vCPUs (AMD EPYC).", "r²SCAN relaxation of the glass in the DFT code, 6 runs (108 atoms): 130 to 658 s each on 16 vCPUs (AMD EPYC, Intel Xeon).", "levels of the glass in the DFT code, once with HSE06 and twice with dielectric-dependent PBE0, 6 runs (108 atoms): 650 to 868 s each on 16 vCPUs (AMD EPYC, Intel Xeon).", "melt and quench of the insulator on the channel with PET-MAD, 10 runs (281 atoms): 825 to 1,439 s each on 16 vCPUs (AMD EPYC, Intel Xeon).", "r²SCAN relaxation of the stack in the DFT code, 10 runs (377 atoms): 277 to 1,169 s each on 16 vCPUs (Intel Xeon)."]}